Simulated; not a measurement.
{"step": "CH2CH* → CH2* + CH*", "face": "Ti₅Si₃(0001)", "about": "Part of a network of reactions for the thermal atomic layer deposition of Ti5Si3 on itself. The slab was cut from the crystal at rev-vdW-DF2's lattice (a = 7.444, c = 5.105 Å), and is 7.7 Å thick, with its lowest 53% of atoms held and Si and Ti outermost. In rev-vdW-DF2 it had the lowest surface energy of 13 endings of 3 low-index faces that aren't polar, each in its smallest cell, at chemical potentials midway between those of the film's equilibria with its two neighbouring solids. It's a magnet in rev-vdW-DF2, with up to 0.3 μB on an atom, and the learned potentials that proposed its structures take no spin. In rev-vdW-DF2's tests of this slab with Cl, CO and an adatom, a finer k-mesh than the energies' moved an energy of adsorption by up to 0.005 eV (0.2%), and more held layers by 0.08 eV (3.8%), where the percentages are of those energies' mean size. The moments lie in the slab's held underside, and the calculated crystal has none. They vary by a few μB a cell with the method and the k-mesh, at little cost in energy. r²SCAN+rVV10 would make the clean slab a stronger magnet, and 10 meV an atom lower than without spin, but that state isn't used.", "method": "Plane-wave PAW DFT in our DFT code. rev-vdW-DF2 made the structures and vibrations, from starts that learned potentials proposed, and r²SCAN+rVV10, optB88-vdW and RPBE are single points on those structures. optB88-vdW is close kin to rev-vdW-DF2, so their agreement shows little, and RPBE has no dispersion, so it binds large fragments too weakly. A star marks what is adsorbed. Each fragment is alone in its cell on a clean face, where a film that grows is crowded and rough. Energies are electronic, with no zero-point energy unless they say so. The slab is Ti54Si36, with its lowest 48 atoms held, in a cell of 1.44 nm² by 22.5 Å, with a dipole correction. Its k-mesh is 2×2 shifted for structures and 3×3 shifted for energies, which are extrapolated from a Gaussian smearing of 0.2 eV. Each energy had a search for lower electronic states. rev-vdW-DF2's also tested for a magnet, and the other methods have spin only where it found one. Wavenumbers are with the slab held still, so by the reduced mass the stretch of a bond to one of its atoms is too low, by up to about half where that atom is much the lighter. Reactants and products are each at their lowest found, and apart, from runs that aren't among those timed here. Atoms count as bonded within 1.22 times the sum of their covalent radii plus 0.1 Å, and hollows of different stacking aren't told apart.", "search": "The learned potential PET-MAD began 18 scans and 40 guesses with the bonds half made, and refined the lowest, which it also tried at 24 other places. Another learned potential climbed from 32 copies of the lowest tops. DFT tried 3 of the lowest paths, and a lower one may exist. Moves between sites and conformers are taken to be faster than the step. One calculator jumped between all these structures, which is the likely cause of any warning on its trajectory's energy.", "known_errors": ["Against 15 barriers of small molecules on Ru, Rh, Ir and NiAl, derived from measurements (three are those of functionals that match molecular beams, one of them RPBE), the mean absolute error was 0.41 eV (46% of the mean size) in rev-vdW-DF2, 0.50 (55%) in r²SCAN+rVV10, 0.35 (39%) in optB88-vdW and 0.16 (18%) in RPBE. On average rev-vdW-DF2 put the 7 from the gas 0.56 eV (77%) too low, the 5 splittings on the surface 0.29 eV (31%) too low and the 3 recombinations 0.28 eV (22%) too high. In rev-vdW-DF2, 29 differences between them of over 0.2 eV (0.87 on average) were 58% off, and 86% had the right sign. So rev-vdW-DF2 missed our pass mark (0.2 eV and 25%, with differences under 50% off and 85% right in sign). RPBE met it. Trends between faces are barely tested. No measured case had a halogen, a precursor or a large ligand, or was on Mo or a silicide.", "A random 162 steps were searched again on PET-MAD alone, about three times as hard and from another seed. In rev-vdW-DF2 its top was over 0.1 eV lower (about 14% of a typical barrier) in 24, and that much higher in 11. Only 10 of the lower ones were converged saddles that lead to the products, and those were at most 0.5 eV lower.", "As a test of the program alone, VASP made r²SCAN+rVV10 single points on the same structures for 1099 steps of smaller fragments without spin. Its barriers differed from our DFT code's by a mean 0.004 eV (0.6% of their mean size), and by at most 0.03."], "outcome": "The top is a saddle that was converged on DFT's forces, with a negative curvature along its mode. DFT relaxations from its two sides gave the structures before and after it. Those could stop at 0.05 eV/Å, so either may be a shelf and no true minimum.", "top_above_the_reactants_eV": {"rev-vdW-DF2": 1.04, "r²SCAN+rVV10": 1.1, "optB88-vdW": 1.0, "RPBE": 1.02, "range": "0.10 eV, 10% of their mean size (0.10 eV without RPBE)"}, "reaction_energy_eV": {"rev-vdW-DF2": -0.42, "r²SCAN+rVV10": -0.51, "optB88-vdW": -0.46, "RPBE": -0.36, "range": "0.15 eV, 34% of their mean size (0.09 eV without RPBE)", "signs": "agree"}, "rates": {"about": "By transition-state theory, at kT/h over the highest in free energy of the top and the two sides, with no tunnelling, diffusion or count of equivalent paths. Where two fragments meet, a constant is per site, and is to be multiplied by both coverages. The adsorbate's atoms vibrate harmonically on a rigid slab, with imaginary modes and those under 50 cm⁻¹ raised to that, which understates the entropy of what is loosely bound.", "°C": [200, 300, 400], "forward": {"rev-vdW-DF2_zero_point_change_to_the_top_eV": -0.05, "rev-vdW-DF2_prefactor_over_the_top_at_300_°C_per_s": "9.9e+12", "log10_rate_constant_per_s": {"rev-vdW-DF2": [2.4, 4.3, 5.6], "r²SCAN+rVV10": [1.8, 3.8, 5.2], "optB88-vdW": [2.8, 4.7, 6.0], "RPBE": [2.6, 4.5, 5.8], "range": [1.0, 0.9, 0.8], "range_without_RPBE": [1.0, 0.9, 0.8]}}, "backward": {"rev-vdW-DF2_zero_point_change_to_the_top_eV": 0.06, "rev-vdW-DF2_prefactor_over_the_top_at_300_°C_per_s": "2.1e+12", "log10_rate_constant_per_s": {"rev-vdW-DF2": [-3.9, -1.1, 0.9], "r²SCAN+rVV10": [-5.3, -2.3, -0.1], "optB88-vdW": [-3.8, -1.0, 0.9], "RPBE": [-2.9, -0.3, 1.6], "range": [2.4, 2.0, 1.7], "range_without_RPBE": [1.5, 1.3, 1.0]}}}, "in_rev-vdW-DF2": {"apart": {"CH2CH*": "C to 3 Ti; C to 1 Si and 2 Ti; H to 1 Ti", "CH2*": "C to 3 Ti; H to 1 Ti (×2)", "CH*": "C to 1 Si and 3 Ti"}, "along_the_path": {"before": {"eV_against_the_top_on_the_structures_mesh": -1.04, "parting_C1–C3_Å": 1.46, "bonded": "C to 3 Ti; C to 1 Si and 2 Ti; H to 1 Ti"}, "top": {"eV_against_the_top_on_the_structures_mesh": 0.0, "parting_C1–C3_Å": 2.05, "bonded": "C to 1 Si and 2 Ti (×2); H to 1 Ti"}, "after": {"eV_against_the_top_on_the_structures_mesh": -0.33, "parting_C1–C3_Å": 2.8, "bonded": "C to 1 Si and 2 Ti (×2); H to 1 Ti"}}, "at_the_top": {"bonds_to_the_slab_Å": {"C1–Ti(s)": [2.05, 2.09], "C1–Si(s)": [2.17], "C3–Si(s)": [2.02], "C3–Ti(s)": [2.23, 2.24], "H5–Ti(s)": [2.07]}, "own_bonds_Å": {"C1–H2": 1.1, "C3–H4": 1.1, "C3–H5": 1.13}, "bader_charge_e": -1.84, "bader_charges_e": {"C1": -1.1, "H2": 0.05, "C3": -0.87, "H4": 0.08, "H5": -0.0}, "work_function_eV": {"clean": 4.54, "with_it": 4.27}, "d_band_centre_of_the_bonded_atoms_when_clean_eV": 0.95, "moment_of_the_cell_μB": {"clean": 2.07, "with_it": 1.11}, "largest_move_of_a_slab_atom_Å": 0.3, "wavenumbers_cm-1": "390i 220 297 379 445 489 596 620 689 832 898 1406 2699 2951 2997", "structure_Å": "C1 0.00 0.00 0.99; H2 0.10 -0.31 2.05; C3 0.68 1.90 1.32; H4 0.11 2.24 2.20; H5 1.64 1.52 1.76; Ti(s) 0.82 -1.50 -0.21; Ti(s) -0.89 1.43 -0.19; Si(s) -1.68 -0.98 0.03; Ti(s) 2.14 1.19 -0.22; Si(s) 0.74 3.39 -0.05"}}, "doubts": ["Some of these results are doubtful; see the notes after them."], "notes_on_the_results": {"doubts": ["CH2CH* has no spin in r²SCAN+rVV10, which would make the slab a stronger magnet. Its energy includes rev-vdW-DF2's change with spin less the clean slab's, of 0.00 eV.", "CH2CH* had the program's warning on its electronic state: unconfirmed state.", "CH2* has no spin in r²SCAN+rVV10, which would make the slab a stronger magnet. Its energy includes rev-vdW-DF2's change with spin less the clean slab's, of -0.01 eV.", "CH2* had the program's warning on its electronic state: unconfirmed state.", "CH* has no spin in r²SCAN+rVV10, which would make the slab a stronger magnet. Its energy includes rev-vdW-DF2's change with spin less the clean slab's, of -0.02 eV.", "CH* had the program's warning on its electronic state: unconfirmed state.", "The top has no spin in r²SCAN+rVV10, which would make the slab a stronger magnet. Its energy includes rev-vdW-DF2's change with spin less the clean slab's, of -0.02 eV.", "The top had the program's warning on its electronic state: unconfirmed state."]}, "run_times": ["a search for a fragment's poses with the learned potential PET-MAD (95 atoms): 347 s on 16 vCPUs (AMD EPYC).", "a search for a step's saddles with the learned potential PET-MAD (95 atoms): 922 s on 16 vCPUs (AMD EPYC).", "rev-vdW-DF2 search for a saddle and its ends in our DFT code, with the learned potential PET-MAD choosing the steps, 2 runs (95 atoms): 1,664 to 1,909 s each on 16 vCPUs (AMD EPYC, Intel Xeon).", "rev-vdW-DF2 relaxation of a slab in our DFT code (90 atoms): 360 s on 16 vCPUs (AMD EPYC).", "rev-vdW-DF2 single point on a slab in our DFT code, with a search for lower electronic states, 5 runs (90 to 95 atoms): 80 to 2,087 s each on 16 vCPUs (AMD EPYC, Intel Xeon).", "r²SCAN+rVV10 single point on a slab in our DFT code, with a search for lower electronic states, 2 runs (90 to 95 atoms): 187 to 206 s each on 16 vCPUs (AMD EPYC).", "optB88-vdW single point on a slab in our DFT code, with a search for lower electronic states, 2 runs (90 to 95 atoms): 1,603 to 1,759 s each on 16 vCPUs (AMD EPYC, Intel Xeon).", "RPBE single point on a slab in our DFT code, with a search for lower electronic states, 2 runs (90 to 95 atoms): 799 to 1,182 s each on 16 vCPUs (AMD EPYC, Intel Xeon).", "searches for saddles and their ends with a learned potential, and not DFT (95 atoms): 16 s on one shared H100.", "rev-vdW-DF2 force constants of an adsorbate by finite differences in our DFT code (95 atoms): 1,316 s on 16 vCPUs (Intel Xeon)."]}